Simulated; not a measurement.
{"formula": "Sr2GaRuO6", "space_group": "Fm-3m", "property": "magnetocrystalline anisotropy and orbital moments", "method": {"name": "r²SCAN with spin–orbit coupling, in the projected form, by second variation", "program": "dft", "known_error": "On insulators with first-row d³ or high-spin d⁵ ions in our tests, it missed the measured anisotropy by up to 0.35 meV per magnetic atom. On eight of those in the DFT code, second variation missed by up to 0.13 meV, which was half of that crystal's measured value, and gave the wrong sign for one with a tiny anisotropy. r²SCAN has no unique form for spins that can tilt. On 60 random magnets with small cells, in the DFT code but with older PAW data and coarser k-meshes, the spin–orbit part in its multicollinear form, which we trust less, differed from the projected form's by a median of 21%, and had the other sign for 6. In the projected form, second variation came within 10% of self-consistent runs for 56 of the 58 of those that had both."}, "notes": ["These values belong to the calculated collinear order, which may well not be the real one, and another order would have others.", "With 4d and 5d ions we have set three insulators against measurements, whose sizes are uncertain by a factor of two or three. For SrRu₂O₆ and NaOsO₃ r²SCAN gave the measured easy axis, but a smaller size, by up to about five times, or fifteen with canting left out. For (NH₄)₂ReF₆, with rubidium standing in for its ammonium, it gave about twice the size that a powder's susceptibility suggests, and the other sign.", "The anisotropy is for 0 K, and includes the dipolar energy. We haven't tested the orbital moments against measurements.", "The remaining notes are on the crystal's structure and ground state.", "r²SCAN can choose the wrong magnetic order, or give one to a crystal that really has none."], "caution": "Some of these results are doubtful; see the notes after them.", "values": {"anisotropy_constant_MJ_per_m3": 0.3, "anisotropy_energy_meV_per_magnetic_atom": 0.22, "easy_axis": "c", "direction_is_clear_of_the_known_error": false, "orbital_moments_μB": {"spins along c": {"Ru": -0.021, "O": 0.004}, "spins along a": {"Ru": -0.019, "O": 0.004}}}, "structure": {"cell": {"a": 7.804}, "sites": [["Sr", "8c", 0.25, 0.25, 0.25], ["Ga", "4a", 0, 0, 0], ["Ru", "4b", 0.5, 0.5, 0.5], ["O", "24e", 0.2511, 0, 0]], "relaxed_in": "r²SCAN", "starting_structure": "a calculated one from the Alexandria database"}, "ground_state": {"method": "r²SCAN", "program": "dft", "energy_above_hull_meV_per_atom": 0, "magnetic_order": "antiferromagnetic"}, "notes_on_the_results": {"notes": ["In the calculated order, spins are opposed in 2/3 of the Ru–Ru pairs at 5.52 Å and in none at 7.80 Å. The real crystal's pattern can be another.", "Spin–orbit coupling is added to the collinear state by second variation. In r²SCAN the spin moments within atomic spheres are Ru ±1.52, O ±0.12 μB. Without spin–orbit coupling, and on a rough k-mesh, the gap is about 0.9 eV.", "The easy axis comes out as c. Spins at right angles to it, along a, cost 0.222 meV per magnetic atom more, so K = 0.299 MJ/m³. In our tests on insulators semilocal functionals have missed by as much as this K, so which direction is easiest is in some doubt. The order has less symmetry than the crystal, and this is for the domain whose spins are reversed by the shortest step along [011] and kept by that along [110].", "In meV per magnetic atom, the energy along a less that along c is made of +0.236 from spin–orbit coupling in second variation and −0.014 from the dipolar fields between the atoms (without a sample's shape). Half the change in each element's spin–orbit energy is Sr −0.004, Ga +0.000, Ru +0.236, O +0.003. That splits what two elements cause together equally between them, and would add up to the first part if second order were exact.", "Orbital moments are means over a site's atoms, projected on orthogonalised (Löwdin) atomic orbitals, in second variation, and positive where parallel to the atom's spin.", "The dipolar part is summed over the spin density of the run without spin–orbit coupling. It leaves out each atom's field on itself, taking an atom to be all the points that lie nearest to it.", "In its projected form, r²SCAN sees the spin density only along the direction that is being tested, so a tilt of the spins away from that direction has no exchange field.", "The finest k-mesh has 512 points, with a smearing of 0.05 eV. The directions are compared by their free energies at that smearing. The PAW data and the cutoff, of 594 eV, are the defaults of the DFT code.", "The remaining notes are on the crystal's structure and ground state.", "Without a U, the gap in r²SCAN of a compound with moments on an open d shell can be several times too narrow.", "The ground state leaves out spin–orbit coupling, which is strong on Ru, and can change or remove the moments, and with them the order and any gap."]}, "run_times": {"this_property": ["r²SCAN single point (20 atoms, 64 k-points, spin-polarised): 14 s on 4 vCPUs (Intel Xeon).", "NumPy and SciPy, dipolar sum over the spin density: 8 s on 4 vCPUs (Intel Xeon).", "r²SCAN single point with force-theorem magnetic anisotropy, continued from the converged state, 2 runs (20 atoms, 64 k-points, spin-polarised): 60 s and 2.9 min (512-point k-mesh for the non-self-consistent bands) on 4 vCPUs (Intel Xeon).", "Together these used 17 vCPU-minutes."]}}